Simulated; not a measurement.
{"formula": "Au2MnAl", "space_group": "P4/mmm", "property": "magnetic ground state among collinear orders", "method": {"name": "r²SCAN", "program": "dft", "known_error": "On metals of V to Ni other than oxides and halides in our tests, it told rightly whether a magnet has a net moment or is an antiferromagnet in 82 of 96, made strong magnets' net moments 14% too large on average, and gave moments to 13 of 22 that have no magnetic order. Its competing phases and elements may have used any of our builds. Put on one zero, their energies agreed within 0.13 meV per atom in nine of ten, but about one magnetic run in fifty ended in another state."}, "notes": ["The moments are spins alone, and a site's is that within a sphere whose radius is about 0.4 of its atom's shortest bond.", "The values with spin–orbit coupling rest on a further run, with no atom moved and the spins started along c. All the others leave it out.", "Plain r²SCAN's moments in the antiferromagnetic metals that we tested were about right where the measured ones are large, but 1 to 2 μB too high where those are about 2 μB or less. Plain r²SCAN also gives moments, small or large, to many metals that have no magnetic order."], "caution": "Some of these results are doubtful; see the notes after them.", "values": {"magnetic_order": "antiferromagnetic", "kind_of_order_is_decided_in_this_method": true, "net_moment_μB_per_formula_unit": 0.0, "site_moments_μB": {"Mn": [4.08, -4.08]}, "with_spin_orbit": {"sizes_of_spin_moments_μB": {"Mn": 4.08}}, "without_it_on_the_same_k_points": {"sizes_of_spin_moments_μB": {"Mn": 4.08}}, "list_of_orders": [{"order": "the ground state's order (spins opposed in none of the Mn–Mn pairs at 3.43 Å and all at 4.35 Å)", "energy_meV_per_magnetic_atom": -183}, {"order": "spins opposed in all of the Mn–Mn pairs at 3.43 Å and none at 4.35 Å", "energy_meV_per_magnetic_atom": -122}, {"order": "spins opposed in half of the Mn–Mn pairs at 3.43 Å and none at 4.35 Å", "energy_meV_per_magnetic_atom": -62}, {"order": "spins opposed in none of the Mn–Mn pairs at 3.43 Å and half at 4.35 Å", "energy_meV_per_magnetic_atom": -56}, {"order": "parallel spins", "energy_meV_per_magnetic_atom": 0}]}, "measured": ["Measured on Au2MnAl (L21, Fm-3m): saturation moment per atom 1.05 μB (spontaneous magnetisation at 4.2 or 5 K).", "Measured on Au2MnAl (L2_1, Fm-3m): saturation moment per atom 1.05 μB."], "structure": {"cell": {"a": 4.33, "c": 3.438}, "sites": [["Au", "2e", 0, 0.5, 0.5], ["Mn", "1a", 0, 0, 0], ["Al", "1c", 0.5, 0.5, 0]], "relaxed_in": "r²SCAN", "starting_structure": "a calculated one from the Open Quantum Materials Database"}, "ground_state": {"method": "r²SCAN", "program": "dft", "energy_above_hull_meV_per_atom": 14}, "notes_on_the_results": {"notes": ["By their coarse meshes of k-points, the list's energies can be several meV off.", "Spins are parallel out to 3.44 Å, and opposed in all of the Mn–Mn pairs at 4.33 Å and in all at 5.53 Å. The spins form alternating (110) layers, 3.1 Å apart.", "This is the lowest state found from nine collinear starts. The list's distances and energies, per Mn, are from rougher runs with fewer k-points, on the structure to which parallel spins first relaxed. With the two compared states relaxed and with the full k-points, this state lies 173 meV per Mn below parallel spins. The list leaves out further states, from −37 up."]}}